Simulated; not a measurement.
{"formula": "La2GaAl", "space_group": "Amm2", "property": "relaxed structure and formation energy", "method": {"name": "r²SCAN", "program": "dft", "known_error": "On alloys and other crystals with few anions or none in our tests, it missed measured formation enthalpies by 0.05 eV per atom and volumes by 1.5% on average. Its competing phases and elements may have used any of our builds. Put on one zero, their energies agreed within 0.13 meV per atom in nine of ten, but about one magnetic run in fifty ended in another state."}, "notes": ["A learned potential took the relaxation's first steps, and DFT finished it. No distortion of lower symmetry was looked for, except any that an order of spins or orbitals brings, so the crystal may be unstable against one.", "The hull is built from a list of measured and predicted phases of these elements, in the same method. Most of those were relaxed by a learned potential and then loosely by DFT, which in a few left the potential's cell as it was.", "The states at the Fermi level are averaged over about 0.1 eV.", "A label such as La1 counts that element's sites, in the structure's order.", "The formation energy is relative to double hcp La, α-Ga and fcc Al."], "caution": "Some of these results are doubtful; see the notes after them.", "values": {"formation_energy_eV_per_atom": -0.557, "energy_above_hull_meV_per_atom": 21, "cohesive_energy_eV_per_atom": 4.13, "band_gap_eV": 0.0, "states_at_fermi_level_per_eV_per_atom": 0.7, "unenhanced_sommerfeld_coefficient_mJ_per_K2_per_mol_of_atoms": 1.66, "density_g_per_cm3": 5.39, "volume_Å3_per_atom": 28.84, "magnetic_order": "ferromagnetic", "kind_of_order_is_decided_in_this_method": false, "net_moment_μB_per_formula_unit": 0.35, "dimensions_of_bonding": 3, "is_polar": true, "nearest_neighbours_Å": {"Ga–Al": 2.62, "La–Ga": 3.27, "La–Al": 3.29}, "neighbours": {"La1": "4 Al at 3.29 Å, 3 Ga (2 at 3.36 and 1 at 3.37 Å) and 6 La (2 at 3.91 and 4 at 4.04 Å)", "La2": "4 Ga at 3.27 Å, 3 Al (2 at 3.30 and 1 at 3.45 Å) and 6 La (2 at 3.91 and 4 at 4.04 Å)", "Ga": "2 Al at 2.62 Å (110° apart) and 7 La (4 at 3.27, 2 at 3.36 and 1 at 3.37 Å)", "Al": "2 Ga at 2.62 Å (110° apart) and 7 La (4 at 3.29, 2 at 3.30 and 1 at 3.45 Å)"}, "lowest_mixture_of_other_formulas": [{"formula": "LaAl", "space_group": "Cmcm", "share_of_atoms": 0.5, "formation_energy_eV_per_atom": -0.466, "structure_is_from": "the Materials Project"}, {"formula": "LaGa", "space_group": "Cmcm", "share_of_atoms": 0.5, "formation_energy_eV_per_atom": -0.69, "structure_is_from": "the Materials Project"}], "energy_above_that_mixture_meV_per_atom": 21}, "structure": {"cell": {"a": 4.286, "b": 4.64, "c": 11.602}, "sites": [["La", "2a", 0, 0, 0], ["La", "2b", 0.5, 0, 0.2822], ["Ga", "2a", 0, 0, 0.7098], ["Al", "2b", 0.5, 0, 0.5796]], "relaxed_in": "r²SCAN", "before_relaxation": {"source": "a calculated one from the Alexandria database", "space_group": "Amm2", "cell": {"a": 4.29, "b": 4.587, "c": 11.608}, "sites": [["La", "2a", 0, 0, 0], ["La", "2b", 0.5, 0, 0.2859], ["Ga", "2a", 0, 0, 0.7116], ["Al", "2b", 0.5, 0, 0.5801]]}}, "notes_on_the_results": {"notes": ["Learned potentials relaxed some other structures of this formula and put them higher, and DFT didn't calculate them. The nearest is in space group Fm-3m, and is estimated to lie about 70 meV per atom higher.", "The relaxed crystal is itself among the listed phases, one from Alexandria.", "The magnetic order is undecided, since the lowest states are too close to rank with confidence. DFT often gives a metal weak moments that the real one lacks, so this one's may not be real."]}, "run_times": {"relaxation_and_ground_state": ["The learned potential PET-MAD, first guess at the structure, which DFT may not use (4 atoms): 9 s on 4 vCPUs (Intel Xeon).", "r²SCAN single point, 8 runs: from 9 s (4 atoms, 256 k-points, light settings) to 40 s (8 atoms, 128 k-points, spin-polarised, light settings) on 4 vCPUs (AMD EPYC), summing to 3.2 min.", "r²SCAN single point (8 atoms, 128 k-points, spin-polarised, light settings): 23 s on 16 vCPUs (AMD EPYC).", "r²SCAN relaxation, 4 runs (4 atoms): from 15 s (1,760 k-points, 3 steps) to 41 s (1,760 k-points, spin-polarised, 4 steps) on 16 vCPUs (AMD EPYC), summing to 1.7 min.", "r²SCAN relaxation (4 atoms, 336 k-points, 5 steps): 19 s on 4 vCPUs (AMD EPYC).", "r²SCAN single point with band energies (4 atoms, 1,760 k-points, bands at 304 k-points, spin-polarised): 27 s on 16 vCPUs (AMD EPYC).", "Together these used 56 vCPU-minutes."]}}